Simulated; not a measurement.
{"formula": "C11H14AuCl4NOS", "space_group": "P-1", "property": "relaxed structure and formation energy", "method": {"name": "r²SCAN+rVV10", "program": "dft", "known_error": "On molecular and organic crystals with hydrogen in our tests, none with a Hubbard U, it put 14 formation energies 0.1 eV per atom below their measured enthalpies, and made volumes 5% too small, on average. Its competing phases and elements may have used any of our builds. Put on one zero, their energies agreed within 0.13 meV per atom in nine of ten, but about one magnetic run in fifty ended in another state."}, "notes": ["The values with spin–orbit coupling rest on a further run, with no atom moved. All the others leave it out.", "The hull is built from a list of measured and predicted phases of these elements, in the same method. Most of those were relaxed by a learned potential and then loosely by DFT, which in a few left the potential's cell as it was.", "In our tests the cohesive energies of 22 transition metals missed by 0.4 eV per atom on average, and a compound carries its elements' errors in proportion.", "The formation energy leaves out zero-point energy, which matters with so much hydrogen, and in our tests those of compounds rich in N–H bonds lay 0.06 to 0.19 eV per atom below their measured enthalpies.", "The cohesive energy is relative to free atoms, and not to free molecules.", "An organic compound can lie far above the hull and still keep, since its bonds change only over high barriers.", "The groups are judged by their atoms' distances, and leave out bonds to metals.", "A label such as H1 counts that element's sites, in the structure's order.", "Our list of phases has no other structure of this formula, so none was compared."], "caution": "Some of these results are doubtful; see the notes after them.", "structure": {"cell": {"a": 7.183, "b": 10.227, "c": 11.746, "alpha": 98.48, "beta": 106.91, "gamma": 105.69}, "sites": [["N", "2i", 0.0422, 0.1867, 0.3359], ["H", "2i", 0.0412, 0.4511, 0.1534], ["H", "2i", 0.0485, 0.7779, 0.7325], ["H", "2i", 0.0847, 0.6858, 0.3276], ["H", "2i", 0.1325, 0.5199, 0.7709], ["H", "2i", 0.1706, 0.2823, 0.8511], ["H", "2i", 0.2031, 0.0482, 0.8568], ["H", "2i", 0.1581, 0.7042, 0.0865], ["H", "2i", 0.2049, 0.3818, 0.4659], ["H", "2i", 0.2043, 0.4851, 1.0052], ["H", "2i", 0.2171, 0.8896, 0.9876], ["H", "2i", 0.3035, 0.8838, 0.5057], ["H", "2i", 0.4124, 0.5765, 0.9639], ["H", "2i", 0.4297, 0.7511, 0.1371], ["H", "2i", 0.4509, 0.8697, 0.9767], ["Au", "2i", 0.4879, 0.2848, 0.2618], ["C", "2i", 0.0331, 0.0484, 0.3214], ["C", "2i", 0.0733, 0.1934, 0.7745], ["C", "2i", 0.0704, 0.7883, 0.3266], ["C", "2i", 0.0939, 0.0634, 0.7787], ["C", "2i", 0.1198, 0.5806, 0.8513], ["C", "2i", 0.1751, 0.0296, 0.4231], ["C", "2i", 0.1791, 0.2705, 0.44], ["C", "2i", 0.1956, 0.8988, 0.4268], ["C", "2i", 0.2648, 0.5764, 0.9726], ["C", "2i", 0.2943, 0.8141, 0.9713], ["C", "2i", 0.2902, 0.7147, 0.0559], ["O", "2i", 0.1857, 0.7259, 0.8471], ["S", "2i", 0.311, 0.188, 0.5312], ["Cl", "2i", 0.2096, 0.1989, 0.0828], ["Cl", "2i", 0.2308, 0.6249, 0.5595], ["Cl", "2i", 0.4708, 0.5073, 0.269], ["Cl", "2i", 0.4989, 0.9388, 0.7441]], "relaxed_in": "r²SCAN+rVV10", "before_relaxation": {"source": "a measured one from the Crystallography Open Database", "space_group": "P-1", "cell": {"a": 7.321, "b": 10.35, "c": 11.878, "alpha": 99.33, "beta": 107.58, "gamma": 104.48}, "sites": [["N", "2i", 0.0448, 0.1896, 0.3362], ["H", "2i", 0.0216, 0.4468, 0.152], ["H", "2i", 0.023, 0.782, 0.722], ["H", "2i", 0.0811, 0.7056, 0.3254], ["H", "2i", 0.1285, 0.5209, 0.7805], ["H", "2i", 0.1513, 0.263, 0.8429], ["H", "2i", 0.1834, 0.0459, 0.8483], ["H", "2i", 0.1841, 0.7082, 0.0873], ["H", "2i", 0.1992, 0.3678, 0.4629], ["H", "2i", 0.2045, 0.4986, 0.9991], ["H", "2i", 0.217, 0.8764, 0.9892], ["H", "2i", 0.2888, 0.8903, 0.4936], ["H", "2i", 0.3932, 0.5714, 0.9628], ["H", "2i", 0.4254, 0.7466, 0.1228], ["H", "2i", 0.4274, 0.8648, 0.9802], ["Au", "2i", 0.4913, 0.2847, 0.2656], ["C", "2i", 0.0351, 0.0514, 0.3204], ["C", "2i", 0.0687, 0.1858, 0.7756], ["C", "2i", 0.0711, 0.7954, 0.3257], ["C", "2i", 0.0885, 0.0585, 0.7796], ["C", "2i", 0.1192, 0.5822, 0.8503], ["C", "2i", 0.1738, 0.033, 0.422], ["C", "2i", 0.1777, 0.2714, 0.4404], ["C", "2i", 0.194, 0.9035, 0.4253], ["C", "2i", 0.2642, 0.5774, 0.97], ["C", "2i", 0.2884, 0.8111, 0.9702], ["C", "2i", 0.294, 0.715, 0.0542], ["O", "2i", 0.182, 0.7245, 0.8464], ["S", "2i", 0.3073, 0.19, 0.531], ["Cl", "2i", 0.2205, 0.2002, 0.0875], ["Cl", "2i", 0.2361, 0.6276, 0.5558], ["Cl", "2i", 0.4696, 0.5019, 0.2724], ["Cl", "2i", 0.4921, 0.934, 0.7409]]}}, "values": {"formation_energy_eV_per_atom": -0.227, "energy_above_hull_meV_per_atom": 180, "cohesive_energy_eV_per_atom": 4.39, "band_gap_eV": 1.86, "gap_is_direct": true, "least_direct_gap_eV": 1.86, "density_g_per_cm3": 2.36, "volume_Å3_per_atom": 11.67, "magnetic_order": "none", "formation_energy_with_spin_orbit_eV_per_atom": -0.229, "band_gap_with_spin_orbit_eV": 1.9, "least_direct_gap_with_spin_orbit_eV": 1.9, "covalent_groups_of_non_metals_per_formula_unit": {"C7H6NS": 1, "C4H8O": 1}, "dimensions_of_bonding": 0, "is_polar": false, "nearest_neighbours_Å": {"N–H": 1.05, "H–C": 1.08, "N–C": 1.32, "C–C": 1.38, "C–O": 1.45, "C–S": 1.69, "Au–Cl": 2.29}, "neighbours": {"N": "1 H at 1.05 Å and 2 C at 1.32 and 1.38 Å (C–N–C 114°)", "H1, H3, H4, H5, H6, H7, H8, H9, H10, H11, H12, H13 and H14": "1 C at 1.08 to 1.10 Å", "H2": "1 N at 1.05 Å, facing 1 O at 1.67 Å (N–H···O 176°)", "Au": "4 Cl (1 at 2.29, 2 at 2.30 and 1 at 2.31 Å) [AuCl₄ square]", "C1": "1 N at 1.38 Å and 2 C at 1.39 and 1.40 Å", "C2, C3, C4 and C8": "1 H at 1.08 Å and 2 C at 1.38 to 1.40 Å (C–C–C 117 to 122°)", "C5 and C10": "2 H at 1.09 to 1.10 Å (109 to 110° apart), 1 O at 1.45 to 1.46 Å and 1 C at 1.51 to 1.52 Å (O–C–C 104 to 106°)", "C6": "2 C at 1.39 and 1.40 Å (121° apart) and 1 S at 1.73 Å", "C7": "1 H at 1.08 Å, 1 N at 1.32 Å and 1 S at 1.69 Å (N–C–S 114°)", "C9 and C11": "2 H at 1.09 Å (108° apart) and 2 C at 1.51 to 1.53 Å (C–C–C 102 to 103°)", "O": "2 C at 1.45 and 1.46 Å (110° apart)", "S": "2 C at 1.69 and 1.73 Å (91° apart)", "Cl1, Cl2, Cl3 and Cl4": "1 Au at 2.29 to 2.31 Å"}, "lowest_mixture_of_other_formulas": [{"formula": "C", "share_of_atoms": 0.295}, {"formula": "NH4(HCl)3Cl", "space_group": "R3c", "share_of_atoms": 0.242, "formation_energy_eV_per_atom": -0.674, "structure_is_by_analogy": true}, {"formula": "CH4", "space_group": "I-43m", "share_of_atoms": 0.189, "formation_energy_eV_per_atom": -0.258, "structure_is_from": "the Materials Project"}, {"formula": "(H3O)Cl", "space_group": "R3m", "share_of_atoms": 0.151, "formation_energy_eV_per_atom": -0.969, "structure_is_from": "the Materials Project"}, {"formula": "AuS", "space_group": "C2/m", "share_of_atoms": 0.061, "formation_energy_eV_per_atom": -0.089, "structure_is_from": "our own calculations"}, {"formula": "NH4Cl", "space_group": "P-43m", "share_of_atoms": 0.061, "formation_energy_eV_per_atom": -0.706, "structure_is_from": "the Materials Project"}], "energy_above_that_mixture_meV_per_atom": 180}, "measured": ["Measured at 100 K: a = 7.321 Å, b = 10.350 Å, c = 11.878 Å, α = 99.33°, β = 107.58° and γ = 104.48° (Hagos et al., Acta Crystallographica E, 2009; COD 2221152). The relaxed volume is 4.0% smaller. In the measured cell, the relaxed fractional coordinates put every atom but H within 0.09 Å of its measured place, and every H within 0.22 Å. A measured place of H is often rough, above all where it was found with X-rays, which hardly see H and put it too near the atom that it is bonded to."], "notes_on_the_results": {"notes": ["DFT reaches this structure both by itself and after a learned potential has taken the relaxation's first steps. No distortion of lower symmetry was looked for, except any that an order of spins or orbitals brings, so the crystal may be unstable against one.", "The strongest bonds, judged by their lengths, form separate C₇H₆NS, C₄H₈O and AuCl₄ groups, and the shortest contact between those is H–O at 1.67 Å. Between atoms other than H it is N–O at 2.72 Å.", "The formation energy is relative to N₂ molecules, H₂ molecules, fcc Au, graphite, O₂ molecules, orthorhombic S₈ and Cl₂ molecules.", "No moments survive from a start with parallel spins.", "The band gap is direct, at the zone-boundary point k = (0.5, 0, 0). The conduction bands are as low at the zone-boundary point k = (−0.5, 0.5, 0.5), to within 0.01 eV. Here k is in the reciprocal axes of the conventional cell.", "In our tests on crystals of molecules, so narrow a gap in r²SCAN+rVV10 was typically 25 to 40% narrower than HSE06's."]}, "run_times": {"relaxation_and_ground_state": ["The learned potential PET-MAD, first guess at the structure, which DFT may not use (66 atoms): 25 s on 4 vCPUs (Intel Xeon).", "r²SCAN+rVV10 single point, 3 runs (66 atoms): from 8 s (12 k-points) to 28 s (12 k-points, spin-polarised) on 16 vCPUs, summing to 53 s.", "r²SCAN+rVV10 relaxation, 3 runs (66 atoms): from 20 s (60 k-points, 2 steps) to 46 s (12 k-points, 14 steps) on 16 vCPUs (AMD EPYC), summing to 1.7 min.", "r²SCAN+rVV10 single point with band energies, 3 runs (66 atoms, 16 k-points): from 18 s (bands at 30 k-points) to 33 s (bands at 15 k-points) on 16 vCPUs, summing to 75 s.", "r²SCAN+rVV10+SOC single point with band energies (66 atoms, 12 k-points, bands at 13 k-points): 58 s on 16 vCPUs (Intel Xeon).", "Together these used 79 vCPU-minutes."]}}